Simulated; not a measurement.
{"formula": "Li4Ag4Al", "space_group": "I4/mmm", "property": "plasma frequency and Fermi velocity", "method": {"name": "r²SCAN", "program": "The DFT code and BoltzTraP2 26.3.1", "known_error": "In our tests on 28 metals, its plasma frequencies missed the measured ones by 13% in the median and were mostly too high, most of all in the magnets Fe and FeSn, at 1.7 and 2.6 times the measured."}, "notes": ["BoltzTraP2 interpolated the bands from 2418 irreducible k-points. The sums over the Fermi surface are at 300 K, without spin–orbit coupling. The plasma frequency is Drude's, unscreened. All electrons are taken to have one mean free path λ, which isn't calculated. Correlations that make electrons heavier are left out."], "structure": {"cell": {"a": 8.251, "c": 4.198}, "sites": [["Li", "8h", 0.3332, 0.3332, 0], ["Ag", "8i", 0.3263, 0, 0], ["Al", "2a", 0, 0, 0]], "relaxed_in": "r²SCAN", "starting_structure": "a calculated one from the Alexandria database"}, "values": {"plasma_frequency_eV": 6.06, "rms_fermi_velocity_1e5_m_per_s": 8.68, "resistivity_times_mean_free_path_1e-16_ohm_m2": 12.3, "lowest_plasma_frequency_eV": 5.92, "highest_plasma_frequency_eV": 6.34, "resistivity_times_mean_free_path_along_best_axis_1e-16_ohm_m2": 10.5, "resistivity_times_mean_free_path_along_worst_axis_1e-16_ohm_m2": 13.5}, "ground_state": {"method": "r²SCAN", "program": "dft", "energy_above_hull_meV_per_atom": 28, "magnetic_order": "none"}, "notes_on_the_results": {"notes": ["The plasma frequency is 5.92 eV in the ab plane and 6.34 along c, with a root mean square of 6.06. On their own k-mesh, these sums have 0.30 states per eV and atom at the Fermi level.", "The resistivity times λ is 13.5 × 10⁻¹⁶ Ω m² in the ab plane and 10.5 along c, with a harmonic mean of 12.3."]}, "run_times": {"this_property": ["r²SCAN single point with band energies (9 atoms, 320 k-points, bands at 78 k-points): 7 s on 4 vCPUs (AMD EPYC).", "r²SCAN single point with band energies, 9 runs (9 atoms, 320 k-points): from 10 s (bands at 320 k-points) to 20 s (bands at 1,209 k-points) on 16 vCPUs (Intel Xeon), summing to 2.1 min.", "BoltzTraP2, band interpolation and Boltzmann transport, 5 runs (9 atoms, 5 bands): from 9 s (78 irreducible k-points) to 42 s (2,418 irreducible k-points) on 4 vCPUs (Intel Xeon), summing to 86 s.", "Together these used 40 vCPU-minutes."]}}